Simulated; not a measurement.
{"formula": "NiSe2", "space_group": "Pa-3", "property": "sound speeds, the Debye temperature, and rough estimates of the thermal conductivity", "method": {"name": "Christoffel's equation for sound, starting from the crystal as relaxed in revTPSS", "program": "VASP 6.6.1", "run_in": "revTPSS", "by_quantity": ["Debye temperature, longitudinal speed of sound, transverse speed of sound: revTPSS, from the elastic constants"], "in_general": "The elastic constants, from strained cells in the ground state's own method, give the speeds and the Debye temperature. Cahill's model gives the conductivity of a glass, and Slack's formula a rough one for the crystal, with no scattering calculated and the anharmonicity guessed from Poisson's ratio. In our test on 51 measured crystals, with r²SCAN's elastic constants, Slack's was typically off by a factor of 2.6, either way. The ground state's own program gives the stresses. Our own scripts fit the elastic constants to them, and apply the published formulas."}, "values": {"longitudinal_sound_speed_of_a_polycrystal_in_km/s": 4.89, "shear_sound_speed_of_a_polycrystal_in_km/s": 2.6, "Debye_mean_of_the_sound_speeds_in_km/s": 2.9, "highest_sound_speed_in_any_direction_in_km/s": 4.96, "lowest_sound_speed_in_any_direction_in_km/s": 2.53, "acoustic_impedance_of_a_polycrystal_in_MRayl": 35.1, "Debye_temperature_from_the_elastic_constants_in_K": 338, "least_lattice_thermal_conductivity_at_300_K_by_Cahill's_model_in_W/(m_K)": 0.79, "lattice_thermal_conductivity_at_300_K_by_Slack's_formula_in_W/(m_K)": null}, "structure": {"cell": {"a": 5.85}, "sites": [["Ni", "4a", 0, 0, 0], ["Se", "8c", 0.372, 0.372, 0.372]], "relaxed_in": "revTPSS", "starting_structure": "a measured one from the Crystallography Open Database"}, "notes_on_the_results": {"notes": ["Sound, from the elastic constants by VASP's revTPSS: in a polycrystal 4.89 km/s lengthwise and 2.60 in shear, from a bulk modulus of 107 GPa, a shear modulus of 48.4 GPa and a density of 7.19 g/cm³. Its acoustic impedance is 35.1 MRayl.", "The three waves' speeds in km/s are 4.96, 2.53 and 2.53 along a. Over all directions they range from 2.53 to 4.96.", "Debye temperature: 338 K, from a mean speed of 2.90 km/s, which is over the single crystal's directions and weights the slowest waves most.", "Cahill's model gives 0.79 W/(m K) at 300 K for the conductivity that its lattice would have as a glass, which is roughly the least that it could have.", "In revTPSS it is a metal, whose electrons carry and scatter heat, so Slack's estimate is left out."]}, "run_times": {"this_calculation": ["The learned potential PET-OMat, finite-difference Hessian to precondition DFT's relaxation, 2 runs (12 atoms): 9 s each on 4 vCPUs (AMD EPYC).", "VASP, revTPSS relaxation in a fixed cell for the elastic constants, 2 runs (12 atoms, 10×10×10 k-mesh, 3 steps): 20 to 22 min each on 32 vCPUs (AMD EPYC).", "Together these used 22 vCPU-hours."]}}